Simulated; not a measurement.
{"material": "Pmmn Ag₃Sn(001) on Fm-3m ZrN(100)", "family": "joints between two conductors", "design": {"substrate": "ZrN", "film": "Ag3Sn", "fit": 1}, "method": "One abrupt interface between two stoichiometric slabs in vacuum, at 0 K, with the film strained to the substrate. Indices are on the axes of each space group's standard setting. Each crystal was relaxed beforehand in r²SCAN+rVV10 in VASP. The learned potential PET-MAD ranked its faces and endings, and with D3 chose the arrangement, and but for magnetic metals and some other magnets set the film's thinning and inner displacements and each slab's far face, which DFT holds as they are. r²SCAN+rVV10 in our DFT code (PAW, 480 eV, dipole correction) relaxed up to 6 Å on each side of the interface, and the same atoms of each slab alone, for up to three pairs of endings. The values are those of the pair with the highest work of separation less the cost of its two cuts, which is the potential's less what the bare slabs gain in DFT.", "check_against_measurements": {"summary": "The works were compared with published values for 30 pairs. The 6 pairs of solid elements, whose values rest on estimated surface energies, were 0.27 J/m² off (root mean square), but the 24 of a metal on a carbide, nitride or boride, mostly measured as liquid drops and then raised by 28% (the median by which the solid metals' calculated surface energies exceed their liquids' measured surface tensions), were 1.3 J/m² too high on average, and their differences hardly beat predicting none (1.15 against 1.26 J/m²). The work functions of 41 faces, nearly all of elements, were 0.31 eV off, and 0.11 eV too low on average. Works between other compounds, and the distance, are unchecked. About a fifth of the library was added after this comparison: most of its magnets, ordered alloys and semimetals, every crystal of over 24 atoms, and those with Pr, Nd or a noble gas.", "properties": {"work of separation": {"bar": "missed, with an error in a change of 1.18 J/m², against a bar of 0.45 and 1.44 for predicting no change", "least_change_taken_as_resolved": "1.45 J/m²"}, "contact potential": {"bar": "missed, with an error in a change of 0.41 eV, against a bar of 0.30 and 0.82 for predicting no change", "least_change_taken_as_resolved": "0.45 eV"}}}, "warnings": ["Nothing tests how far the two crystals would react in time, or whether this interface could be grown. Other faces, endings or oxygen contents can give very different values."], "substrate": {"formula": "ZrN", "space_group": "Fm-3m", "lattice_lengths_A": [4.58, 4.58, 4.58], "face": "(100)", "cells_in_the_ending": 1, "outer_planes_before_relaxing": "ZrN, ZrN at 2.3 Å", "on_the_relaxed_bare_face": "each element's outermost atom lies at a depth of 0.0 Å for N and 0.2 Å for Zr", "bare_work_function_eV": 2.15}, "film": {"formula": "Ag3Sn", "space_group": "Pmmn", "lattice_lengths_A": [4.764, 6.022, 5.165], "face": "(001)", "cells_in_the_ending": 1, "outer_planes_before_relaxing": "AgSn, Ag₂ at 0.9 Å, Ag₂ at 2.6 Å", "on_the_relaxed_bare_face": "each element's outermost atom lies at a depth of 0.0 Å for Sn and 0.4 Å for Ag", "note": "The lattice lengths are the unstrained crystal's, and the bare levels the strained film's.", "bare_work_function_eV": 4.41}, "fit": "3 cells of Ag₃Sn(001) on 8 of ZrN(100), with [100] along [001], in 83.9 Å² and 168 atoms; the film is strained by +1.4% and −3.9% in the plane and +1.7% along its normal", "values": {"work_of_separation_J_per_m2": 1.53, "shortest_distance_across_A": 2.82, "contact_potential_eV": 2.26}, "standard_errors": {}, "definitions": {"work_of_separation_J_per_m2": "The energy to part the interface into two relaxed slabs, with the film still strained.", "shortest_distance_across_A": "The shortest distance between an atom of the substrate and one of the film.", "contact_potential_eV": "The film's work function less the substrate's, on the bare faces that join."}, "search": ["the learned potential PET-MAD, with D3's dispersion, relaxed 32 placings, and has a work of separation of 1.45 J/m² for this one", "ZrN ends, before relaxing and in one cell of its face, in ZrN, ZrN at 2.3 Å", "Ag₃Sn ends, before relaxing and in one cell of its face, in AgSn, Ag₂ at 0.9 Å, Ag₂ at 2.6 Å"], "other_endings": [], "bonding": "shortest distance across 2.82 Å (Ag–N, the film's atom first); contacts within 1.17 times their covalent radii and 0.7 Å of both atoms' shortest: Ag–Zr 14.3 per nm² at 2.97–3.67 Å, Sn–Zr 8.3 per nm² at 2.98–3.66 Å", "structure": {"cell_A": [[3.239, 3.239, 0.0], [-12.955, 12.955, 0.0], [0.0, 0.0, 43.2]], "symbols": "Zr N Zr N Zr N Zr N Zr N Zr N Zr N Zr N Zr N Zr N Zr N Zr N Zr N Zr N Zr N Zr N Zr N Zr N Zr N Zr N Zr N Zr N Zr N Zr N Zr N Zr N Zr N Zr N Zr N Zr N Zr N Zr N Zr N Zr N Zr N Zr N Zr N Zr N Zr N Zr N Zr N Zr N Zr N Zr N Zr N Zr N Zr N Zr N Sn Ag Ag Ag Ag Ag Ag Sn Sn Ag Ag Ag Ag Ag Ag Sn Sn Ag Ag Ag Ag Ag Ag Sn Sn Ag Ag Ag Ag Ag Ag Sn Sn Ag Ag Ag Ag Ag Ag Sn Sn Ag Ag Ag Ag Ag Ag Sn Sn Ag Ag Ag Ag Ag Ag Sn Sn Ag Ag Ag Ag Ag Ag Sn Sn Ag Ag Ag Ag Ag Ag Sn", "substrate_atoms": 96, "positions_from_the_learned_potential_A": [[-8.1, 11.34, 7.75], [-9.71, 12.96, 7.55], [-6.48, 12.95, 9.94], [-8.09, 11.33, 9.91], [-8.1, 11.34, 12.21], [-6.48, 9.72, 12.21], [-9.72, 9.72, 14.5], [-8.1, 11.34, 14.5], [-8.11, 11.32, 16.78], [-6.49, 12.94, 16.87], [-6.52, 12.92, 19.11], [-8.11, 11.32, 19.04], [-11.33, 11.34, 7.75], [-12.95, 12.96, 7.55], [-9.72, 12.95, 9.94], [-11.33, 11.33, 9.91], [-8.1, 14.57, 12.21], [-6.48, 12.95, 12.21], [-9.72, 12.95, 14.5], [-8.1, 14.57, 14.5], [-8.11, 14.57, 16.79], [-9.73, 12.94, 16.87], [-9.71, 12.95, 19.12], [-8.13, 14.53, 19.0], [-4.86, 8.1, 7.75], [-6.47, 9.72, 7.55], [-3.24, 9.71, 9.94], [-4.86, 8.1, 9.91], [-4.86, 8.1, 12.21], [-3.24, 6.48, 12.21], [-6.48, 6.48, 14.5], [-4.86, 8.1, 14.5], [-4.85, 8.1, 16.79], [-6.47, 6.48, 16.9], [-6.47, 6.49, 19.18], [-4.82, 8.11, 18.99], [-8.1, 8.1, 7.75], [-9.71, 9.72, 7.55], [-6.48, 9.71, 9.94], [-8.09, 8.1, 9.91], [-4.86, 11.34, 12.21], [-6.48, 6.48, 12.21], [-6.48, 9.72, 14.5], [-4.86, 11.34, 14.5], [-4.86, 11.32, 16.79], [-6.49, 9.7, 16.87], [-6.49, 9.72, 19.11], [-4.9, 11.31, 19.0], [-1.62, 4.86, 7.75], [-3.23, 6.48, 7.55], [-0.0, 6.48, 9.94], [-1.62, 4.86, 9.91], [-1.62, 4.86, 12.21], [-0.0, 3.24, 12.21], [-3.24, 3.24, 14.5], [-1.62, 4.86, 14.5], [-1.61, 4.86, 16.78], [-3.22, 3.25, 16.87], [-0.01, 6.47, 19.1], [-1.57, 4.9, 19.0], [-4.86, 4.86, 7.75], [-6.47, 6.48, 7.55], [-3.24, 6.48, 9.94], [-4.86, 4.86, 9.91], [-1.62, 8.1, 12.21], [-0.0, 6.48, 12.21], [-3.24, 6.48, 14.5], [-1.62, 8.1, 14.5], [-4.86, 4.87, 16.79], [-3.23, 6.48, 16.88], [-3.22, 6.49, 19.12], [-1.63, 8.09, 19.02], [-11.33, 14.57, 7.75], [0.0, 3.24, 7.55], [-9.72, 16.19, 9.94], [-11.33, 14.57, 9.91], [1.62, 1.62, 12.21], [-9.72, 12.95, 12.21], [0.0, 0.0, 14.5], [1.62, 1.62, 14.5], [1.62, 1.63, 16.79], [-12.95, 12.96, 16.9], [-12.94, 12.97, 19.18], [1.64, 1.66, 18.99], [-1.62, 1.62, 7.75], [-3.23, 3.24, 7.55], [-0.0, 3.24, 9.94], [-1.62, 1.62, 9.91], [1.62, 4.86, 12.21], [3.24, 3.24, 12.21], [0.0, 3.24, 14.5], [1.62, 4.86, 14.5], [-1.61, 1.62, 16.79], [0.01, 3.24, 16.88], [0.02, 3.26, 19.11], [1.62, 4.85, 19.02], [1.49, 3.69, 35.65], [-9.3, 14.48, 35.41], [0.93, 1.01, 34.75], [-9.81, 11.75, 34.75], [2.55, 2.62, 32.99], [-8.21, 13.38, 32.99], [-0.13, 2.06, 32.17], [-10.92, 12.86, 32.11], [1.49, 3.68, 30.37], [-9.3, 14.48, 30.34], [0.95, 0.99, 29.48], [-9.84, 11.78, 29.48], [2.57, 2.6, 27.77], [-8.22, 13.4, 27.77], [-0.13, 2.06, 26.91], [-10.92, 12.86, 26.88], [1.49, 3.69, 25.1], [-9.28, 14.47, 25.05], [0.98, 0.99, 24.33], [-9.82, 11.76, 24.25], [2.56, 2.64, 22.43], [-8.16, 13.37, 22.41], [-0.12, 2.05, 21.87], [-10.94, 12.88, 21.86], [-7.15, 12.32, 35.65], [-4.98, 10.16, 35.41], [-7.71, 9.65, 34.75], [-5.5, 7.43, 34.75], [-6.08, 11.26, 32.99], [-3.89, 9.06, 32.99], [-8.76, 10.7, 32.17], [-6.61, 8.54, 32.11], [-7.14, 12.32, 30.37], [-4.98, 10.16, 30.34], [-7.68, 9.62, 29.48], [-5.52, 7.46, 29.48], [-6.06, 11.24, 27.77], [-3.91, 9.08, 27.77], [-8.76, 10.7, 26.91], [-6.6, 8.54, 26.88], [-7.15, 12.32, 25.13], [-5.0, 10.19, 25.06], [-7.7, 9.64, 24.25], [-5.52, 7.49, 24.34], [-6.09, 11.3, 22.41], [-3.87, 9.08, 22.46], [-8.74, 10.72, 21.69], [-6.57, 8.52, 21.86], [-2.83, 8.0, 35.65], [-0.66, 5.84, 35.41], [-3.39, 5.33, 34.75], [-1.18, 3.12, 34.75], [-1.77, 6.94, 32.99], [0.43, 4.74, 32.99], [-4.45, 6.38, 32.17], [-2.29, 4.22, 32.11], [-2.83, 8.0, 30.37], [-0.67, 5.84, 30.34], [-3.37, 5.3, 29.48], [-1.21, 3.14, 29.48], [-1.75, 6.92, 27.77], [0.41, 4.76, 27.77], [-4.44, 6.38, 26.91], [-2.29, 4.22, 26.88], [-2.82, 7.99, 25.11], [-0.68, 5.82, 25.07], [-3.37, 5.27, 24.3], [-1.24, 3.13, 24.3], [-1.78, 6.91, 22.41], [0.4, 4.73, 22.41], [-4.46, 6.4, 21.87], [-2.27, 4.24, 21.79]], "relaxed_positions_A": [[-8.1, 11.34, 7.75], [-9.71, 12.96, 7.55], [-6.48, 12.95, 9.94], [-8.09, 11.33, 9.91], [-8.1, 11.34, 12.21], [-6.48, 9.72, 12.21], [-9.72, 9.72, 14.5], [-8.1, 11.34, 14.5], [-8.11, 11.32, 16.78], [-6.49, 12.94, 16.88], [-6.52, 12.91, 19.13], [-8.12, 11.32, 19.03], [-11.33, 11.34, 7.75], [-12.95, 12.96, 7.55], [-9.72, 12.95, 9.94], [-11.33, 11.33, 9.91], [-8.1, 14.57, 12.21], [-6.48, 12.95, 12.21], [-9.72, 12.95, 14.5], [-8.1, 14.57, 14.5], [-8.11, 14.57, 16.79], [-9.73, 12.94, 16.87], [-9.72, 12.94, 19.13], [-8.12, 14.52, 18.99], [-4.86, 8.1, 7.75], [-6.47, 9.72, 7.55], [-3.24, 9.71, 9.94], [-4.86, 8.1, 9.91], [-4.86, 8.1, 12.21], [-3.24, 6.48, 12.21], [-6.48, 6.48, 14.5], [-4.86, 8.1, 14.5], [-4.85, 8.1, 16.8], [-6.47, 6.48, 16.91], [-6.48, 6.5, 19.2], [-4.82, 8.11, 19.0], [-8.1, 8.1, 7.75], [-9.71, 9.72, 7.55], [-6.48, 9.71, 9.94], [-8.09, 8.1, 9.91], [-4.86, 11.34, 12.21], [-6.48, 6.48, 12.21], [-6.48, 9.72, 14.5], [-4.86, 11.34, 14.5], [-4.86, 11.32, 16.79], [-6.49, 9.7, 16.87], [-6.49, 9.71, 19.12], [-4.91, 11.31, 18.99], [-1.62, 4.86, 7.75], [-3.23, 6.48, 7.55], [-0.0, 6.48, 9.94], [-1.62, 4.86, 9.91], [-1.62, 4.86, 12.21], [0.0, 3.24, 12.21], [-3.24, 3.24, 14.5], [-1.62, 4.86, 14.5], [-1.61, 4.86, 16.78], [-3.23, 3.25, 16.87], [0.0, 6.48, 19.11], [-1.58, 4.9, 18.98], [-4.86, 4.86, 7.75], [-6.47, 6.48, 7.55], [-3.24, 6.48, 9.94], [-4.86, 4.86, 9.91], [-1.62, 8.1, 12.21], [0.0, 6.48, 12.21], [-3.24, 6.48, 14.5], [-1.62, 8.1, 14.5], [-4.86, 4.87, 16.79], [-3.23, 6.48, 16.89], [-3.21, 6.5, 19.14], [-1.62, 8.1, 19.02], [-11.33, 14.57, 7.75], [0.0, 3.24, 7.55], [-9.72, 16.19, 9.94], [-11.33, 14.57, 9.91], [1.62, 1.62, 12.21], [-9.72, 12.95, 12.21], [0.0, 0.0, 14.5], [1.62, 1.62, 14.5], [1.62, 1.63, 16.8], [-12.95, 12.96, 16.91], [-12.93, 12.96, 19.21], [1.63, 1.66, 19.0], [-1.62, 1.62, 7.75], [-3.23, 3.24, 7.55], [-0.0, 3.24, 9.94], [-1.62, 1.62, 9.91], [1.62, 4.86, 12.21], [3.24, 3.24, 12.21], [0.0, 3.24, 14.5], [1.62, 4.86, 14.5], [-1.6, 1.62, 16.79], [0.01, 3.24, 16.89], [0.03, 3.27, 19.13], [1.62, 4.86, 19.02], [1.49, 3.69, 35.67], [-9.3, 14.48, 35.43], [0.93, 1.01, 34.77], [-9.81, 11.75, 34.77], [2.55, 2.62, 33.01], [-8.21, 13.38, 33.01], [-0.13, 2.06, 32.19], [-10.92, 12.86, 32.13], [1.49, 3.68, 30.39], [-9.3, 14.48, 30.36], [0.95, 0.99, 29.5], [-9.84, 11.78, 29.5], [2.57, 2.6, 27.79], [-8.22, 13.4, 27.79], [-0.13, 2.06, 26.93], [-10.92, 12.86, 26.9], [1.5, 3.67, 25.09], [-9.27, 14.46, 25.06], [0.99, 0.97, 24.33], [-9.82, 11.77, 24.25], [2.56, 2.64, 22.44], [-8.18, 13.37, 22.39], [-0.13, 2.07, 21.89], [-10.96, 12.89, 21.84], [-7.15, 12.32, 35.67], [-4.98, 10.16, 35.43], [-7.71, 9.65, 34.77], [-5.5, 7.43, 34.77], [-6.08, 11.26, 33.01], [-3.89, 9.06, 33.01], [-8.76, 10.7, 32.19], [-6.61, 8.54, 32.13], [-7.14, 12.32, 30.39], [-4.98, 10.16, 30.36], [-7.68, 9.62, 29.5], [-5.52, 7.46, 29.5], [-6.06, 11.24, 27.79], [-3.91, 9.08, 27.79], [-8.76, 10.7, 26.93], [-6.6, 8.54, 26.9], [-7.14, 12.32, 25.13], [-5.0, 10.19, 25.06], [-7.69, 9.64, 24.25], [-5.53, 7.5, 24.33], [-6.08, 11.28, 22.39], [-3.87, 9.07, 22.45], [-8.74, 10.71, 21.72], [-6.57, 8.5, 21.84], [-2.83, 8.0, 35.67], [-0.66, 5.84, 35.43], [-3.39, 5.33, 34.77], [-1.18, 3.12, 34.77], [-1.77, 6.94, 33.01], [0.43, 4.74, 33.01], [-4.45, 6.38, 32.19], [-2.29, 4.22, 32.13], [-2.83, 8.0, 30.39], [-0.67, 5.84, 30.36], [-3.37, 5.3, 29.5], [-1.21, 3.14, 29.5], [-1.75, 6.92, 27.79], [0.41, 4.76, 27.79], [-4.45, 6.38, 26.93], [-2.29, 4.22, 26.9], [-2.83, 8.01, 25.09], [-0.68, 5.82, 25.08], [-3.37, 5.26, 24.33], [-1.25, 3.13, 24.33], [-1.78, 6.91, 22.42], [0.4, 4.74, 22.42], [-4.44, 6.38, 21.89], [-2.27, 4.24, 21.81]], "largest_force_eV_per_A": 0.051}, "run_times": ["structure search with the learned potential PET-MAD and D3 (168 atoms): 204 s on 16 vCPUs (AMD EPYC).", "r²SCAN+rVV10 relaxation of a slab in our DFT code, 3 runs (72 to 168 atoms): 103 to 501 s each on 16 vCPUs (AMD EPYC, Intel Xeon).", "r²SCAN+rVV10 single point of a slab in our DFT code (168 atoms): 231 s on 60 vCPUs (Intel Xeon).", "r²SCAN+rVV10 single point of a slab in our DFT code, 2 runs (72 to 96 atoms): 63 to 156 s each on 16 vCPUs (AMD EPYC)."]}